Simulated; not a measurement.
{"material": "amorphous SiO₂/largely crystalline HfO₂ with an oxide layer of 75% Eu and 25% Ga", "family": "dipole layers between amorphous silica and largely crystalline hafnia", "design": {"dopant": "Ga", "codopant": "Eu", "share": 75}, "added_cations_1e14_per_cm2": {"Eu": 5.44, "Ga": 1.81}, "method": "Learned potentials made this structure. NEP89 quenched the two films, and PET-MAD relaxed them, and then, with every mass set to 25 u, melted the middle of the stack at 5000 K, held it at 3200 K for 4.5 ps, cooled it to 1400 K in 9 ps and then to 100 K, and relaxed it. r²SCAN in VASP at 420 eV (PAW, Γ point, dipole correction) then relaxed it for up to 12 steps, towards 0.12 eV/Å. Atoms tagged 0 stayed where the potentials put them, and those tagged 2 moved as one body. A threshold shift is the vacuum step of a blank, which is the same stack with a layer of HfO₂, less this stack's. The learned potential is poor for open 4f shells, so it melted Y in place of Eu, and only the DFT relaxation tells the two apart. There Eu is trivalent, with its 4f electrons held in the core, so their levels are left out of the gap. Our DFT code has no PAW file of Eu, Gd or Yb with 4f in the core, so VASP calculated these cells. The undoped ones are our DFT code's.", "check_against_measurements": "This method missed its check: for six elements, differences between mean shifts were 0.32 V off, where 0.25 was allowed and predicting no change gives 0.44. That supports a large change's direction, and not its size. The other quantities are unchecked. No measured shift was compared for Eu. No measured shift was compared for Ga.", "limits": "There is no silicon channel, gate metal or fixed charge, and the layer was put at the interface by hand. The potentials have no explicit long-range electrostatics. PET-MAD's energies favour large dipoles more than r²SCAN's do, so it probably exaggerates differences between layers. The slab's free faces can set its gap. The melt's height is fixed by an assumed volume for each oxide, which the added thickness mostly repeats.", "note": "This is one small glass. Its step scatters from glass to glass by 0.6 to 1.2 V, depending on the layer, so only the mean of many is a prediction. A state's shares are of its weight inside VASP's PAW spheres, and another division would give other shares.", "zero_of_the_shifts": "The blank only adds HfO₂ to HfO₂, which should shift nothing, yet its vacuum step lies 0.26 ± 0.05 V from that of the stack with no layer, for an unknown cause. So the zero of these shifts is unsure by about that much, and those from the blank were mostly more negative than the measured ones.", "threshold_shift_of_all_cells_V": {"mean": -0.338, "standard_error": 0.074, "cells": 128, "mean_from_the_stack_with_no_layer": -0.073}, "r2SCAN": {"vacuum_step_hafnia_less_silica_eV": -1.187, "slab_gap_eV": 4.325, "highest_filled_state_shares": {"O": 0.95, "Si": 0.01, "Hf": 0.0, "Eu": 0.04, "Ga": 0.0}, "lowest_empty_state_shares": {"O": 0.21, "Si": 0.01, "Hf": 0.57, "Eu": 0.12, "Ga": 0.09}, "threshold_shift_V": -0.23, "largest_force_left_eV_per_angstrom": 0.093, "dopants": {"Eu": {"effective_coordination_number": 5.06, "oxygen_bond_angstrom": 2.304, "share_of_its_oxygens_on_Si": 0.63, "share_of_its_oxygens_on_Hf": 0.44}, "Ga": {"effective_coordination_number": 4.18, "oxygen_bond_angstrom": 1.892, "share_of_its_oxygens_on_Si": 0.56, "share_of_its_oxygens_on_Hf": 0.44}}, "Si_O_Si_bridges": 39, "oxygens_on_one_Si": 18, "O_O_bonds": 0}, "structure_from_the_learned_potentials": {"cell_angstrom": [10.5, 10.5, 29.0], "elements": "O O O O O O Si O O O O O Si Si O O Si O O Si O O Si Si O O O Si O Si Si O O O O O Si O O O Si O O Si Si Si O Si Si Si Si Si O O Si Si O O O O O Si O O Si O O O O O O O Hf O Hf Hf O Hf Hf Hf O Hf O O O O O O O Hf Hf O Hf Hf O O O O Hf O O O Hf O O O O Hf O O O O O Hf O O O Hf Hf Hf O Hf O O O Hf Hf O O O O O O O O O O Hf Hf O O O Hf O O Eu Eu O Eu O O Ga O O O Ga O O O Eu O Eu O Eu", "tags": "11011101000011110100001111110101011001101010001011111001111110011000000121112121222212212121211121221121211211122111211112222122112212222121112211111111111111111111", "positions_angstrom": [[10.04, 1.365, 9.044], [4.509, 1.626, 15.278], [5.738, 10.232, 6.217], [8.574, 5.81, 10.27], [1.174, 7.84, 12.717], [4.951, 2.538, 9.132], [6.43, 6.566, 7.445], [2.948, 6.318, 11.144], [1.25, 0.537, 7.33], [0.655, 1.933, 5.21], [3.642, 8.702, 6.655], [6.142, 5.999, 8.967], [6.666, 3.732, 14.159], [6.977, 5.582, 10.309], [0.409, 2.475, 12.517], [6.631, 1.366, 10.818], [0.728, 7.141, 7.846], [2.275, 1.971, 9.291], [9.621, 7.134, 5.299], [8.644, 1.46, 8.184], [10.139, 5.967, 7.604], [3.02, 0.403, 5.537], [5.026, 6.171, 14.823], [6.982, 1.367, 12.38], [8.727, 7.134, 12.868], [9.146, 8.983, 15.23], [7.616, 4.88, 13.526], [1.713, 9.348, 12.211], [0.461, 9.756, 5.104], [7.326, 6.403, 13.009], [0.999, 1.764, 8.367], [3.626, 6.52, 14.152], [2.16, 6.698, 7.194], [1.144, 7.23, 9.452], [6.221, 2.759, 12.914], [4.944, 6.432, 6.731], [1.363, 0.512, 5.714], [7.649, 2.559, 8.809], [0.733, 10.132, 16.495], [7.773, 0.113, 7.958], [3.813, 1.381, 9.405], [8.379, 9.39, 5.788], [6.221, 0.315, 13.344], [7.14, 9.61, 6.845], [4.124, 10.233, 6.594], [3.674, 7.267, 7.366], [6.569, 4.042, 10.582], [10.28, 2.947, 6.194], [2.735, 7.501, 10.083], [9.836, 10.412, 15.656], [1.032, 3.555, 13.576], [10.167, 1.04, 12.784], [1.498, 4.949, 16.516], [0.056, 8.493, 7.251], [9.87, 8.713, 5.798], [6.407, 2.639, 9.821], [2.545, 3.108, 13.96], [2.49, 8.944, 10.794], [6.336, 7.008, 14.221], [3.6, 1.823, 18.118], [8.592, 1.244, 12.471], [9.252, 5.818, 6.247], [8.962, 2.128, 6.732], [6.438, 6.397, 11.645], [0.471, 3.672, 16.461], [9.746, 4.379, 5.603], [3.961, 7.389, 8.961], [6.796, 8.162, 7.508], [7.65, 5.815, 6.653], [4.055, 0.388, 8.088], [0.745, 3.134, 7.51], [3.918, 0.956, 10.942], [5.175, 6.67, 22.366], [8.554, 1.686, 20.21], [5.145, 0.376, 18.66], [8.636, 5.597, 18.312], [5.174, 2.786, 23.839], [6.924, 8.297, 19.845], [3.424, 4.082, 23.469], [1.704, 0.639, 18.049], [1.675, 2.786, 23.841], [6.926, 9.333, 23.466], [10.425, 0.303, 22.08], [6.925, 2.832, 21.884], [5.067, 9.42, 20.056], [5.177, 8.038, 23.837], [5.174, 10.478, 23.891], [3.413, 9.789, 18.063], [3.423, 2.831, 21.884], [2.046, 5.931, 18.262], [3.425, 9.332, 23.466], [6.943, 7.003, 18.247], [6.922, 4.082, 23.469], [10.398, 2.96, 19.701], [3.678, 4.562, 18.021], [10.348, 1.271, 18.551], [3.425, 0.304, 22.077], [9.458, 8.865, 17.956], [8.673, 6.668, 22.367], [10.428, 8.082, 21.88], [1.743, 7.038, 20.188], [0.077, 6.566, 18.346], [10.425, 9.33, 23.468], [1.798, 1.738, 20.119], [3.426, 5.555, 22.08], [8.723, 6.385, 16.434], [5.118, 1.641, 20.238], [1.674, 6.668, 22.364], [7.248, 2.827, 15.3], [9.88, 3.861, 17.654], [6.896, 4.463, 18.173], [8.675, 8.037, 23.838], [8.674, 10.479, 23.896], [6.948, 3.07, 19.735], [8.618, 0.606, 16.485], [3.743, 7.189, 18.524], [10.426, 2.83, 21.887], [8.536, 0.304, 18.584], [10.264, 8.202, 19.713], [3.386, 3.119, 19.723], [0.042, 3.613, 14.89], [5.176, 1.419, 22.366], [3.426, 8.081, 21.882], [1.674, 5.228, 23.892], [5.174, 5.228, 23.893], [5.32, 5.696, 18.636], [1.675, 1.418, 22.368], [8.676, 2.787, 23.841], [2.675, 10.035, 13.268], [2.188, 7.52, 16.67], [8.671, 5.228, 23.895], [6.923, 5.554, 22.079], [8.758, 4.167, 19.897], [6.928, 8.083, 21.881], [1.674, 8.036, 23.836], [6.927, 0.306, 22.078], [1.676, 10.477, 23.894], [3.152, 8.58, 19.869], [10.424, 4.082, 23.47], [8.629, 9.487, 20.189], [5.448, 6.812, 20.31], [8.637, 6.878, 20.144], [8.677, 1.419, 22.37], [10.422, 5.554, 22.081], [5.172, 4.164, 20.024], [3.46, 3.232, 16.073], [3.928, 1.22, 13.09], [1.454, 2.39, 16.786], [7.244, 8.035, 16.312], [1.023, 5.073, 12.868], [0.384, 10.312, 11.961], [2.402, 6.39, 12.869], [6.818, 9.624, 18.22], [6.787, 1.616, 18.241], [5.05, 6.593, 16.389], [3.861, 8.292, 16.758], [1.374, 9.542, 19.502], [5.293, 9.308, 16.153], [10.286, 0.75, 14.361], [6.467, 0.841, 15.522], [5.283, 4.546, 14.711], [10.157, 6.44, 11.5], [1.588, 4.238, 19.504], [0.041, 7.657, 16.312]]}, "structure_after_r2SCAN": {"cell_angstrom": [10.5, 10.5, 29.0], "elements": "O O O O O O Si O O O O O Si Si O O Si O O Si O O Si Si O O O Si O Si Si O O O O O Si O O O Si O O Si Si Si O Si Si Si Si Si O O Si Si O O O O O Si O O Si O O O O O O O Hf O Hf Hf O Hf Hf Hf O Hf O O O O O O O Hf Hf O Hf Hf O O O O Hf O O O Hf O O O O Hf O O O O O Hf O O O Hf Hf Hf O Hf O O O Hf Hf O O O O O O O O O O Hf Hf O O O Hf O O Eu Eu O Eu O O Ga O O O Ga O O O Eu O Eu O Eu", "tags": "11011101000011110100001111110101011001101010001011111001111110011000000121112121222212212121211121221121211211122111211112222122112212222121112211111111111111111111", "positions_angstrom": [[10.038, 1.368, 9.044], [4.805, 1.452, 15.254], [5.738, 10.232, 6.217], [8.609, 5.653, 10.185], [1.337, 7.604, 12.864], [4.941, 2.508, 9.159], [6.43, 6.566, 7.445], [2.865, 6.103, 11.038], [1.25, 0.537, 7.33], [0.655, 1.933, 5.21], [3.642, 8.702, 6.655], [6.142, 5.999, 8.967], [6.96, 3.588, 14.08], [7.003, 5.51, 10.271], [0.579, 2.244, 12.468], [6.691, 1.281, 10.748], [0.728, 7.141, 7.846], [2.275, 1.96, 9.292], [9.621, 7.134, 5.299], [8.644, 1.46, 8.184], [10.139, 5.967, 7.604], [3.02, 0.403, 5.537], [5.262, 5.976, 14.761], [7.156, 1.186, 12.28], [8.908, 7.02, 12.754], [9.45, 8.755, 15.124], [7.839, 4.749, 13.366], [1.83, 9.111, 12.332], [0.461, 9.756, 5.104], [7.508, 6.293, 12.924], [0.999, 1.764, 8.367], [3.867, 6.252, 14.041], [2.16, 6.698, 7.194], [1.154, 7.235, 9.444], [6.477, 2.577, 12.892], [4.944, 6.432, 6.731], [1.363, 0.512, 5.714], [7.643, 2.569, 8.785], [1.029, 9.933, 16.421], [7.773, 0.113, 7.958], [3.806, 1.349, 9.403], [8.379, 9.39, 5.788], [6.415, 0.11, 13.229], [7.14, 9.61, 6.845], [4.124, 10.233, 6.594], [3.674, 7.267, 7.366], [6.532, 3.996, 10.586], [10.28, 2.947, 6.194], [2.758, 7.389, 10.083], [10.121, 10.168, 15.613], [1.208, 3.309, 13.537], [10.312, 0.823, 12.738], [1.67, 4.756, 16.465], [0.056, 8.493, 7.251], [9.87, 8.713, 5.798], [6.411, 2.596, 9.814], [2.726, 2.875, 13.918], [2.615, 8.758, 10.92], [6.557, 6.842, 14.18], [3.859, 1.599, 18.05], [8.764, 1.03, 12.32], [9.252, 5.818, 6.247], [8.962, 2.128, 6.732], [6.542, 6.347, 11.616], [0.683, 3.444, 16.419], [9.746, 4.379, 5.603], [3.961, 7.389, 8.961], [6.796, 8.162, 7.508], [7.65, 5.815, 6.653], [4.055, 0.388, 8.088], [0.745, 3.134, 7.51], [3.927, 0.834, 10.902], [5.434, 6.433, 22.261], [8.79, 1.446, 20.124], [5.4, 0.123, 18.564], [8.881, 5.347, 18.254], [5.433, 2.549, 23.734], [7.185, 8.05, 19.766], [3.683, 3.845, 23.364], [1.955, 0.412, 17.993], [1.934, 2.55, 23.737], [7.185, 9.096, 23.362], [10.684, 0.066, 21.976], [7.183, 2.596, 21.78], [5.317, 9.171, 19.953], [5.436, 7.801, 23.732], [5.433, 10.242, 23.786], [3.643, 9.572, 18.017], [3.682, 2.594, 21.78], [2.285, 5.708, 18.225], [3.684, 9.096, 23.362], [7.194, 6.75, 18.185], [7.181, 3.845, 23.364], [10.64, 2.727, 19.624], [3.898, 4.364, 17.998], [10.606, 1.014, 18.517], [3.684, 0.068, 21.973], [9.699, 8.598, 17.848], [8.932, 6.432, 22.262], [10.687, 7.846, 21.776], [1.995, 6.806, 20.099], [0.311, 6.306, 18.279], [10.684, 9.093, 23.363], [2.065, 1.495, 20.039], [3.685, 5.318, 21.975], [8.951, 6.081, 16.367], [5.388, 1.389, 20.143], [1.933, 6.432, 22.26], [7.61, 2.711, 15.213], [10.097, 3.602, 17.615], [7.14, 4.222, 18.122], [8.934, 7.8, 23.733], [8.933, 10.242, 23.791], [7.192, 2.816, 19.643], [8.91, 0.336, 16.473], [4.003, 6.957, 18.495], [10.684, 2.593, 21.782], [8.8, 0.058, 18.535], [10.514, 7.956, 19.6], [3.635, 2.876, 19.649], [0.234, 3.369, 14.857], [5.435, 1.182, 22.262], [3.685, 7.845, 21.778], [1.933, 4.991, 23.788], [5.433, 4.992, 23.789], [5.574, 5.454, 18.582], [1.933, 1.182, 22.264], [8.935, 2.551, 23.737], [2.781, 9.826, 13.38], [2.465, 7.257, 16.647], [8.93, 4.991, 23.79], [7.182, 5.318, 21.975], [9.001, 3.918, 19.83], [7.187, 7.846, 21.777], [1.933, 7.8, 23.731], [7.186, 0.07, 21.974], [1.934, 10.241, 23.79], [3.4, 8.355, 19.793], [10.682, 3.846, 23.366], [8.904, 9.233, 20.102], [5.718, 6.569, 20.231], [8.889, 6.639, 20.063], [8.936, 1.183, 22.265], [10.681, 5.318, 21.976], [5.42, 3.911, 19.938], [3.703, 3.071, 16.039], [4.092, 1.003, 13.088], [1.682, 2.181, 16.763], [7.546, 7.878, 16.283], [1.189, 4.823, 12.854], [0.517, 10.054, 11.986], [2.556, 6.141, 12.834], [7.094, 9.389, 18.185], [7.037, 1.372, 18.14], [5.256, 6.377, 16.33], [4.118, 8.066, 16.728], [1.611, 9.294, 19.416], [5.522, 9.137, 16.165], [10.408, 0.586, 14.324], [6.804, 0.696, 15.444], [5.58, 4.364, 14.657], [10.311, 6.183, 11.382], [1.825, 3.982, 19.432], [0.329, 7.278, 16.093]]}, "run_times": ["melt and quench of 2 cells with the learned potential PET-MAD, 64 runs (164 atoms): 2,820 to 4,438 s each on 4 vCPUs (AMD EPYC, Intel Xeon).", "r²SCAN relaxation in VASP, 128 runs (164 atoms): 998 to 4,667 s each on 16 vCPUs (AMD EPYC, Intel Xeon).", "HSE06 single point in VASP, 4 runs (164 atoms): 1,735 to 1,908 s each on 16 vCPUs (AMD EPYC, Intel Xeon)."]}